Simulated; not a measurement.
{"formula": "CuGaGeTe4", "space_group": "I-4", "property": "surface energy and band edges", "of": {"face": "(1 0 0)", "termination": "2 Te, with CuGaGe at 1.59 Å beneath it as cut"}, "method": {"name": "r²SCAN+rVV10 on a slab, with HSE06 for the band edges that are marked so", "program": "dft", "known_error": "In our tests on ten faces, ionisation energies were on average 0.4 eV off in HSE06 and 0.8 in r²SCAN, and up to 1.1 and 1.7 too low (MgO), and seven faces' affinities 0.3 and 0.4 eV off on average, and up to 0.9 and 1.2; the surface energy is untested."}, "notes": ["The cut isn't flat, but goes round some atoms.", "The cut breaks 2.9 Cu–Te (2.58 Å) and 2.9 Ge–Te (2.62 Å) bonds per nm², for the two new faces together.", "The slab is bare and stoichiometric. A learned potential (PET-OMat) chose its cut and starting positions, from which r²SCAN+rVV10 relaxed it, with its middle held. A reconstruction may have been missed.", "The remaining notes are on the crystal's structure and ground state.", "r²SCAN+rVV10 puts Cu's and Ag's filled d levels too high, so such a compound's gap is typically 0.6 to 1.1 eV too narrow, and can close.", "With spin–orbit coupling a gap in r²SCAN+rVV10 is usually too narrow, so it needn't be nearer the real one than the gap without."], "structure": {"cell": {"a": 5.891, "c": 11.668}, "sites": [["Cu", "2a", 0, 0, 0], ["Ga", "2c", 0, 0.5, 0.25], ["Ge", "2b", 0, 0, 0.5], ["Te", "8g", 0.2271, 0.2667, 0.868]], "relaxed_in": "r²SCAN+rVV10", "starting_structure": "a calculated one, made by putting other elements into a structure from the Materials Project or the Crystallography Open Database and relaxing it with the learned potential PET-OMat", "slab": {"atoms": 42, "thickness_A": 17.7, "surface_cell": {"a": 5.89, "b": 11.67, "gamma": 90.0}}}, "values": {"surface_energy_J_per_m2": 0.49, "ionisation_energy_eV": 4.56, "electron_affinity_eV": 4.19, "ionisation_energy_hse06_eV": 4.77, "electron_affinity_hse06_eV": 3.98, "gap_at_face_eV": 0.37, "tensile_surface_stress_averaged_over_directions_N_per_m": 0.3, "outer_atoms_move_out_from_slab_middle_A": {"Te": -0.1}}, "ground_state": {"method": "r²SCAN+rVV10", "program": "dft", "energy_above_hull_meV_per_atom": 0, "magnetic_order": "none"}, "notes_on_the_results": {"notes": ["Relaxing forms new Te–Te bonds of 2.86 Å.", "The values leave out spin–orbit coupling, which takes the crystal's gap from 0.37 to 0.16 eV, and can move both band edges."]}, "run_times": {"this_property": ["The learned potential PET-OMat, first guess at the structure, which DFT may not use (7 atoms): 8 s on 4 vCPUs (Intel Xeon).", "The learned potential PET-OMat, screening and relaxations of candidate slabs, 3 runs (at most 128 atoms): from 55 s (1 face) to 3.5 min (14 faces) on 16 vCPUs, summing to 5.6 min.", "r²SCAN+rVV10 relaxation in a fixed cell, 11 runs (cell with vacuum): from 20 s (21 atoms, 16 k-points, 6 steps) to 15 min (56 atoms, 28 k-points, 8 steps) on 16 vCPUs, summing to 29 min.", "r²SCAN+rVV10 single point, 24 runs: from 9 s (21 atoms, 16 k-points, cell with vacuum) to 7.6 min (56 atoms, 50 k-points, cell with vacuum) on 16 vCPUs, summing to 37 min.", "r²SCAN+rVV10 single point, 3 runs (7 atoms): from 26 s (180 k-points) to 29 s (150 k-points) on 4 vCPUs (Intel Xeon), summing to 83 s.", "r²SCAN+rVV10 single point with band energies (42 atoms, 15 k-points, bands at 18 k-points, cell with vacuum): 3.0 min on 16 vCPUs (Intel Xeon).", "r²SCAN+rVV10 single point with band energies, 2 runs (7 atoms, bands at 1 k-point): 9 s (75 k-points) and 12 s (5×5×5 k-mesh) on 4 vCPUs (Intel Xeon).", "HSE06 single point with band energies (7 atoms, 75 k-points, bands at 3 k-points): 31 s on 16 vCPUs (AMD EPYC).", "HSE06 single point (7 atoms, 75 k-points): 52 s on 16 vCPUs (AMD EPYC).", "HSE06 single point, 4 runs (cell with vacuum): from 83 s (21 atoms, 12 k-points) to 25 min (42 atoms, 8 k-points) on 16 vCPUs, summing to 30 min.", "Together these used 29 vCPU-hours.", "These runs were for 5 cuts of its faces together."]}}